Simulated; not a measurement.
{"formula": "YAu3", "space_group": "Pmmn", "property": "relaxed structure and ground state", "method": {"name": "r²SCAN", "program": "dft", "spin_orbit_shift_from": {"band gap": "r²SCAN+SOC", "formation energy": "r²SCAN+SOC"}, "in_general": "The crystal is relaxed with density functional theory in a plane-wave PAW code, using r²SCAN, a meta-GGA functional, with spin. DFT starts from a learned potential's guess (PET-MAD or PET-OMat) where that lies near the starting structure, and from the starting structure too where the guess goes far. A few collinear magnetic orders are tried wherever a moment survives, and the relaxation keeps the starting symmetry unless such an order lowers it. All this is at 0 K, for perfectly ordered crystals, without zero-point energy, spin–orbit coupling, a Hubbard U or long-range dispersion forces."}, "structure": {"origin_choice": 2, "cell": {"a": 5.017, "b": 6.195, "c": 5.105}, "sites": [["Y", "2a", 0.25, 0.25, 0.1559], ["Au", "2b", 0.25, 0.75, 0.1688], ["Au", "4e", 0.25, 0.5083, 0.6611]], "relaxed_in": "r²SCAN", "starting_structure": "a calculated one from the Materials Project", "before_relaxation": {"space_group": "Pmmn", "origin_choice": 2, "cell": {"a": 5, "b": 6.228, "c": 5.103}, "sites": [["Y", "2a", 0.25, 0.25, 0.1555], ["Au", "2b", 0.25, 0.75, 0.1691], ["Au", "4e", 0.25, 0.5077, 0.6614]]}}, "values": {"volume_Å3_per_atom": 19.83, "density_g_per_cm3": 14.23, "formation_energy_eV_per_atom": -0.759, "cohesive_energy_eV_per_atom": 4.36, "band_gap_eV": 0.0, "formation_energy_with_spin_orbit_eV_per_atom": -0.76, "band_gap_with_spin_orbit_eV": 0.0, "magnetic_order": "none"}, "notes_on_the_results": {"notes": ["Relaxed YAu₃: space group Pmmn, 8 atoms in the primitive cell, 19.83 Å³ per atom, 14.23 g/cm³", "Neighbours: Y has 12 Au at 2.99 to 3.10 Å [anticuboctahedron]. Au1 has 8 Au (2 at 2.93, 2 at 2.99 and 4 at 3.10 Å) and 4 Y (2 at 3.01 and 2 at 3.10 Å) [anticuboctahedron]. Au2 has 8 Au at 2.93 to 3.20 Å and 4 Y (1 at 2.99, 1 at 3.03 and 2 at 3.07 Å) [anticuboctahedron].", "Formation energy: −0.759 eV per atom, from hcp Y (space group P6_3/mmc, ferromagnetic in r²SCAN, unlike the real metal; the moments lower it by about 40 meV per atom) and fcc Au (space group Fm-3m).", "Magnetism: no moments. No lower state came from starting with parallel spins.", "Band gap (r²SCAN): none, so it is a metal. The density of states at the Fermi level, averaged over about 0.1 eV, is 0.32 per eV per atom.", "In r²SCAN it is a metal with spin–orbit coupling and without it. The coupling hardly changes the density of states at the Fermi level, though the value then rounds to 0.33.", "In r²SCAN the coupling lowers the formation energy by 0.001 eV per atom, to −0.760."]}, "run_times": {"this_calculation": ["r²SCAN single point, 5 runs (8 atoms): from 8 s (200 k-points, light settings) to 16 s (560 k-points) on 4 vCPUs (AMD EPYC), summing to 57 s.", "r²SCAN relaxation, 2 runs (8 atoms, 5 steps): 11 s (240 k-points) and 13 s (560 k-points) on 16 vCPUs (AMD EPYC).", "r²SCAN single point with band energies (8 atoms, 300 k-points, bands at 255 k-points): 11 s on 16 vCPUs (AMD EPYC).", "r²SCAN single point with density of states (8 atoms, 108 k-points, 864-point k-mesh for the density of states): 11 s on 4 vCPUs (AMD EPYC).", "r²SCAN+SOC single point with density of states (8 atoms, 108 k-points, 864-point k-mesh for the density of states): 24 s on 16 vCPUs (AMD EPYC).", "Together these used 20 vCPU-minutes."]}}